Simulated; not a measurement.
{"formula": "K2SrZnBi2", "space_group": "Pmc2_1", "property": "electric field gradients and quadrupole couplings", "method": {"name": "r²SCAN+rVV10", "program": "dft", "known_error": "In our tests on 74 crystals, 83 quadrupole couplings of various elements lay typically 10% from the measured ones, and within 25% four times in five, though small ones can be far off."}, "notes": ["The gradients are for atoms at rest. Vzz is the tensor's principal value of largest size. A coupling is the size of eQVzz/h, for the isotope's tabulated quadrupole moment Q (Stone, IAEA, INDC(NDS)-0833, 2021, and for Bi arXiv:2503.19488). A site's number counts its element's sites in the structure's order. The gradients are calculated with harder PAW data than usual, which can change the gradients at elements other than Bi by about a tenth.", "Spin–orbit coupling is left out, which can move the gradients at and beside Bi. In our tests it moved some heavy elements' by next to nothing, and Bi's in Bi₂Se₃ by over half."], "caution": "Some of these results are doubtful; see the notes after them.", "structure": {"cell": {"a": 4.947, "b": 9.784, "c": 8.274}, "sites": [["K", "2a", 0, 0.156, 0], ["K", "2b", 0.5, 0.0794, 0.3199], ["Sr", "2a", 0, 0.4628, 0.3291], ["Zn", "2b", 0.5, 0.333, 0.6836], ["Bi", "2a", 0, 0.1966, 0.5954], ["Bi", "2b", 0.5, 0.3894, 0.049]], "relaxed_in": "r²SCAN+rVV10", "starting_structure": "a calculated one, made by putting other elements into a structure from the Materials Project or the Crystallography Open Database and relaxing it with the learned potential PET-OMat"}, "values": {"sites": {"K1": {"Vzz_1e21_V_per_m2": -1.64, "asymmetry": 0.73, "isotope": "39K", "quadrupole_coupling_size_MHz": 2.39, "highest_NQR_line_MHz": 1.3}, "K2": {"Vzz_1e21_V_per_m2": 1.43, "asymmetry": 0.46, "isotope": "39K", "quadrupole_coupling_size_MHz": 2.08, "highest_NQR_line_MHz": 1.08}, "Sr": {"Vzz_1e21_V_per_m2": 2.11, "asymmetry": 0.09, "isotope": "87Sr", "quadrupole_coupling_size_MHz": 15.5, "highest_NQR_line_MHz": 2.59}, "Zn": {"Vzz_1e21_V_per_m2": 2.06, "asymmetry": 0.85, "isotope": "67Zn", "quadrupole_coupling_size_MHz": 6.07, "highest_NQR_line_MHz": 1.65}, "Bi1": {"Vzz_1e21_V_per_m2": -43.5, "asymmetry": 0.96, "Vzz_axis": "at 88° to its shortest bond (to Zn)", "isotope": "209Bi", "quadrupole_coupling_size_MHz": 444, "highest_NQR_line_MHz": 68.1}, "Bi2": {"Vzz_1e21_V_per_m2": -50.4, "asymmetry": 0.85, "Vzz_axis": "along a", "isotope": "209Bi", "quadrupole_coupling_size_MHz": 514, "highest_NQR_line_MHz": 80.5}}}, "ground_state": {"method": "r²SCAN+rVV10", "program": "dft", "energy_above_hull_meV_per_atom": 8, "magnetic_order": "none"}, "notes_on_the_results": {"notes": ["By Löwdin's projections, Bi1's p orbital along the axis of Vzz holds 1.60 electrons, and the two across it 1.44 each on average; Bi2's p orbital along the axis of Vzz holds 1.50 electrons, and the two across it 1.40 each on average. These counts move charge from anions to cations, so they compare only between sites with like neighbours, and to about 0.03 electron. In our tests an imbalance of under 0.2 electron followed the gradient poorly.", "At K1, K2, Sr and Zn, a coarser mesh of k-points may change the gradient by up to a quarter, or by 0.04 × 10²¹ V/m² where it is small.", "Where the asymmetry is near 1, Vzz's sign and axis say little.", "The remaining notes are on the crystal's structure and ground state.", "The ground state's bands, in r²SCAN+rVV10, touch or overlap only slightly, and that functional can close a real gap."]}, "run_times": {"this_property": ["r²SCAN+rVV10 single point with electric field gradients, 2 runs (12 atoms, 800 eV cutoff): 45 s (250 k-points) and 2.5 min (480 k-points) on 16 vCPUs.", "r²SCAN+rVV10 single point (12 atoms, 250 k-points): 27 s on 16 vCPUs (AMD EPYC).", "Together these used 59 vCPU-minutes."]}}